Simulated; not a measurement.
{"formula": "AuRuTe4", "space_group": "P2/m", "property": "orbital make-up of the electronic states", "method": {"name": "r²SCAN+rVV10, with Löwdin's projections of the states", "program": "our DFT code", "known_error": "In our tests on 61 crystals, our DFT code and VASP agreed within 0.05 eV on a centre and 1 point on a share nine times in ten, but another choice of orbitals often changes a share by 10 to 60% of itself, and typically moves a centre by 0.1 eV, or by 0.3 for an early metal's d and 0.7 for a metal's p."}, "notes": ["Our DFT code projects the states on free atoms' orbitals, made orthogonal by Löwdin's method, and our own script averages over energy, so counts and shares are approximate.", "A shell's centre is the mean energy of the middle 80% of its filled states, over all its element's atoms, and its marks are the means around their 10% and 90% points. Its count includes its share of the bonds, so a formally empty shell has one too.", "Energies are from the Fermi level, and states are counted down to −12 eV, or −17 for Te 5s and Te 5p. A shell may have gaps between its marks, so its centre is a mean and needn't be a level. Weight in a distant band can pull a mark far out, and the centre too.", "Densities of states are of both spins, and are converged to about 5%, except beside narrow peaks and in dips. Those at the Fermi level are averaged over about 0.1 eV, so beside a steep edge they take in its tail.", "The rest of the states lies in shells that aren't named, such as most elements' outer s, or in no orbital, as between the atoms. Most metals' empty p shells aren't projected on, so their neighbours' counts and shares take in part of that weight.", "These states are calculated without spin–orbit coupling, which would split Au 5d and Te 5p."], "values": {"filled_shells": {"Au 5d": {"electrons_per_atom": 9.5, "centre_eV": -4.82, "lower_mark_eV": -6.1, "upper_mark_eV": -3.1}, "Ru 4d": {"electrons_per_atom": 7.5, "centre_eV": -2.0, "lower_mark_eV": -4.5, "upper_mark_eV": -0.5}, "Te 5s": {"electrons_per_atom": 1.9, "centre_eV": -11.48, "lower_mark_eV": -12.8, "upper_mark_eV": -6.9}, "Te 5p": {"electrons_per_atom": 4.1, "centre_eV": -3.2, "lower_mark_eV": -5.9, "upper_mark_eV": -0.8}}, "states_at_the_fermi_level_per_eV_per_atom": 0.38, "mean_states_per_eV_per_atom_in_ranges_from_the_fermi_level": {"−1.5 to 0 eV": 0.83, "−0.3 to 0 eV": 0.6, "0 to 0.3 eV": 0.33, "0 to 1.5 eV": 0.34}, "shares_at_the_fermi_level_percent": {"Te 5p": 59, "Ru 4d": 33, "Au 5d": 2, "Te 5s": 2, "the rest": 4}, "states_at_the_fermi_level_per_eV_per_atom_of_its_element": {"Au 5d": 0.047, "Ru 4d": 0.77, "Te 5s": 0.011, "Te 5p": 0.34}}, "structure": {"cell": {"a": 5.333, "b": 4.032, "c": 7.322, "beta": 90.88}, "sites": [["Au", "1a", 0, 0, 0], ["Ru", "1f", 0, 0.5, 0.5], ["Te", "2m", 0.2866, 0, 0.6151], ["Te", "2n", 0.2295, 0.5, 0.181]], "relaxed_in": "r²SCAN+rVV10", "starting_structure": "a calculated one, made by putting other elements into a structure from the Materials Project or the Crystallography Open Database and relaxing it with the learned potential PET-OMat"}, "ground_state": {"method": "r²SCAN+rVV10", "program": "our DFT code", "energy_above_hull_meV_per_atom": 67, "magnetic_order": "none"}, "notes_on_the_results": {"notes": ["Within 1.5 eV of the Fermi level the density of states, per eV and atom and averaged over about 0.1 eV, is highest (1.11) at −0.95 eV. Within 1.5 eV of the Fermi level it is lowest (0.12) at +0.60 eV."]}, "run_times": {"this_property": ["Our DFT code, r²SCAN+rVV10 single point with density of states (6 atoms, 315 k-points, 1,872-point k-mesh for the density of states): 24 s on 16 vCPUs (AMD EPYC)."]}}